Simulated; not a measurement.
{"formula": "CoZnSb6", "space_group": "C2/m", "property": "Mössbauer parameters", "of": {"nucleus": "121Sb"}, "method": {"name": "r²SCAN+rVV10", "program": "dft", "known_error": "In our tests its isomer shifts missed 16 measured ones by 0.5 mm/s on average, and its quadrupole couplings missed 83 measured ones of various elements, three of them Sb's, by 10% in the median."}, "notes": ["The parameters are for atoms at rest. Velocities are for the γ ray of 37.13 keV. The coupling is eQVzz, for the ground level's tabulated quadrupole moment Q of −543 mb (Stone, IAEA, INDC(NDS)-0833, 2021). A site's number counts its element's sites in the structure's order.", "The isomer shift is against InSb, from the density at the nucleus by a straight line that is fitted to the measured shifts of 16 sites. In our tests that line put InSb itself at +0.47 mm/s, and not at zero. How well it ranks similar crystals hasn't been tested.", "Spin–orbit coupling is left out, which can move the gradients at and beside Sb. In our tests it moved some heavy elements' by next to nothing, and Bi's in Bi₂Se₃ by over half.", "The remaining notes are on the crystal's structure and ground state.", "r²SCAN puts the magnetic metals Cr, Fe and Co too low in energy beside many of their compounds, so one that has been made can seem unstable, most of all where that element is among its competing phases."], "caution": "Some of these results are doubtful; see the notes after them.", "values": {"sites": {"Sb1": {"isomer_shift_mm_per_s": -1.49, "quadrupole_coupling_mm_per_s": -4.21, "Vzz_1e21_V_per_m2": 9.6, "asymmetry": 0.16, "Vzz_axis": "along a"}, "Sb2": {"isomer_shift_mm_per_s": -1.0, "quadrupole_coupling_mm_per_s": 9.61, "Vzz_1e21_V_per_m2": -21.9, "asymmetry": 0.62, "Vzz_axis": "along b"}, "Sb3": {"isomer_shift_mm_per_s": -1.37, "quadrupole_coupling_mm_per_s": 7.26, "Vzz_1e21_V_per_m2": -16.6, "asymmetry": 0.68, "Vzz_axis": "at 27° to its shortest bond (to Co)"}, "Sb4": {"isomer_shift_mm_per_s": -1.51, "quadrupole_coupling_mm_per_s": 6.61, "Vzz_1e21_V_per_m2": -15.1, "asymmetry": 0.63, "Vzz_axis": "at 16° to its shortest bond (to Co)"}}, "mean_isomer_shift_mm_per_s": -1.38}, "structure": {"cell": {"a": 13.14, "b": 9.211, "c": 9.377, "beta": 134.29}, "sites": [["Co", "4e", 0.25, 0.25, 0], ["Zn", "4f", 0.25, 0.25, 0.5], ["Sb", "4i", 0.1483, 0, 0.2924], ["Sb", "4i", 0.1574, 0, 0.9861], ["Sb", "8j", 0.0163, 0.3408, 0.6697], ["Sb", "8j", 0.156, 0.3436, 0.1418]], "relaxed_in": "r²SCAN+rVV10", "starting_structure": "a calculated one from the Alexandria database"}, "ground_state": {"method": "r²SCAN+rVV10", "program": "dft", "energy_above_hull_meV_per_atom": 111, "magnetic_order": "none"}, "notes_on_the_results": {"notes": ["At Sb1, a coarser mesh of k-points changes the quadrupole coupling by 0.22 mm/s.", "By Löwdin's projections, Sb2's valence shell holds 1.73 s and 3.22 p electrons, of which the p orbital along the axis of Vzz holds 1.21 electrons, and the two across it 1.00 each on average; Sb3's valence shell holds 1.77 s and 3.39 p electrons, of which the p orbital along the axis of Vzz holds 1.27 electrons, and the two across it 1.06 each on average; Sb4's valence shell holds 1.77 s and 3.37 p electrons, of which the p orbital along the axis of Vzz holds 1.23 electrons, and the two across it 1.07 each on average. These counts move charge from anions to cations, so they compare only between sites with like neighbours, and to about 0.03 electron. In our tests such counts followed large changes of a gradient, but not always those of about 10%. In a few test crystals an s electron was worth about −19 mm/s of shift, and a p electron +1."]}, "run_times": {"this_property": ["r²SCAN+rVV10 single point with electric field gradients, 2 runs (16 atoms): 34 s (6×6×6 k-mesh) and 49 s (500 k-points) on 16 vCPUs (Intel Xeon).", "r²SCAN+rVV10 single point (16 atoms, 6×6×6 k-mesh): 48 s on 16 vCPUs (Intel Xeon).", "Together these used 35 vCPU-minutes."]}}